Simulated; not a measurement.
{"formula": "KTm2Cu3Se5", "space_group": "Cmcm", "property": "vacancy", "of": {"defect": "Tm vacancy", "charge": 0, "ends_as": "another defect, in which one Cu atom has left its own site and ends 1.6 Å from the empty one"}, "method": {"name": "r²SCAN supercell, relaxed in a fixed cell", "program": "our DFT code", "known_error": "In 25 pure metals the vacancy's energy was 0.3 eV from the measured one on average and up to 1.1 eV off, and five vacancies other than O's in compounds with a gap were 0.2 to 1.1 eV too low; no alloy or metallic compound was checked, and of magnetic compounds only two oxides, whose O vacancies were 0.3 and 0.9 eV too high."}, "notes": ["It is in a supercell of 110 atoms that repeats every 12.4 Å.", "The 4f electrons of Tm are held in the core, so a vacancy's electrons or holes can't change their number here. If they do in the real crystal, the vacancy takes less energy.", "In the compound the chemical potential of Tm is at most its element's, and wherever it is lower, the vacancy costs less by as much.", "This functional tends to spread holes that may really be localised, with a distortion and a deep level, and no starting structure was made to localise a single one.", "Only the neutral defect was calculated, though in a crystal with a gap a charged one may cost less.", "The remaining notes are on the crystal's structure and ground state.", "Tm is calculated as trivalent, with its 4f electrons held in the core, so their moment and levels are left out. Its PAW file is pslibrary's, regenerated with an added f projector that was set by agreement with VASP.", "Tm's empty 4f level may really lie below the conduction band, and narrow the gap.", "r²SCAN puts Cu's and Ag's filled d levels too high, so such a compound's gap is typically 0.6 to 1.1 eV too narrow, and can close."], "caution": "Some of these results are doubtful; see the notes after them.", "structure": {"cell": {"a": 4.061, "b": 14.281, "c": 16.764}, "sites": [["K", "4c", 0, 0.0619, 0.25], ["Tm", "8f", 0, 0.1926, 0.5935], ["Cu", "4c", 0, 0.3408, 0.25], ["Cu", "8f", 0, 0.4168, 0.5288], ["Se", "4c", 0, 0.7497, 0.25], ["Se", "8f", 0, 0.166, 0.0711], ["Se", "8f", 0, 0.4397, 0.1193]], "relaxed_in": "r²SCAN", "starting_structure": "a calculated one from the Materials Project"}, "values": {"formation_energy_with_its_atom_put_in_its_element_eV": 5.71, "the_same_with_no_atom_moved_eV": 6.69, "element_as": "hcp Tm (space group P6_3/mmc; taken without spin, though weak 5d moments would lower that metal by about 25 meV per atom in r²SCAN with 4f frozen)", "change_of_net_moment_without_4f_moments_muB": null}, "ground_state": {"method": "r²SCAN", "program": "our DFT code", "energy_above_hull_meV_per_atom": 6, "magnetic_order_without_4f_moments": "none"}, "notes_on_the_results": {"notes": ["Relaxing moves the nearest atoms: 6 Se by 0.04 Å outwards on average; 2 Cu by 0.01 Å outwards on average. The distances that shorten by 0.4 Å or more, to under 3.6 Å, are 1 Cu–Tm from 3.35 to 2.94 Å, 1 Cu–Se from 4.80 to 2.36 Å, 1 Cu–Cu from 4.80 to 2.50 Å, 1 Cu–Se from 4.43 to 2.39 Å, 1 Cu–Cu from 4.06 to 3.26 Å, 1 Cu–Se from 3.90 to 3.29 Å and 2 more, which may include new bonds. Further out, 2 Cu move by 0.7 to 3.3 Å.", "It has no moment in this cell, where both spins share an odd number of electrons equally, though a lone vacancy would have at least one unpaired. The crystal's gap in r²SCAN is 1.38 eV, and the vacancy leaves 3.0 holes in the valence band or near it. Electrons or holes crowd the band of so small a cell, and an estimate of that, 0.37 eV, has been taken off the energy. Even so, the vacancy's energy can lie 0.5 eV from a lone one's.", "A learned potential (PET-OMat) gave DFT its first guess, and found no other low minimum by pushing the atoms around this vacancy. Eight further starting structures for DFT had a new bond between two of the vacancy's anions, or one anion moved into the empty site. Those gave no clearly lower form. The potential also relaxed nearby atoms of other elements into the empty site. Only its lowest result was a further starting structure for DFT, with one Cu moved in from 4.6 Å away, though the nearest Cu lies at 3.3 Å. That led to the lowest form, in which that Cu ends 1.6 Å from the site. No run began with a new bond between the anions around the site that the Cu left, which might lower the form with the moved Cu. A form with the site still empty could persist behind a barrier, which wasn't calculated. Such a search can miss a still lower form. Also relaxed: the same site from a starting structure with an anion in the empty site, 0.29 eV higher (its largest move is Cu's 1.98 Å and its shortest new contact is Cu–Se at 2.49 Å); the same site from its first guess, 0.39 eV higher (its largest move is Cu's 0.59 Å and its shortest new contact is Cu–Se at 3.36 Å). Part of that comparison is only on the relaxation's coarser k-points."]}, "run_times": {"this_property": ["The learned potential PET-OMat, relaxations of a supercell with a vacancy (109 atoms, 1 defect position): 56 s on 16 vCPUs (Intel Xeon).", "Our DFT code, r²SCAN relaxation in a fixed cell, 10 runs (109 atoms, 4 k-points): from 90 s (6 steps) to 11 min (20 steps) on 16 vCPUs, summing to 44 min.", "Our DFT code, r²SCAN single point, 22 runs (109 atoms): from 39 s (4 k-points) to 4.2 min (4 k-points, spin-polarised) on 16 vCPUs, summing to 59 min.", "Our DFT code, r²SCAN single point, 2 runs (22 atoms): 40 s (20 k-points) and 42 s (40 k-points) on 4 vCPUs (Intel Xeon).", "Our DFT code, r²SCAN relaxation in a fixed cell, 2 runs (4 k-points): 2.8 min (110 atoms, 6 steps) and 16 min (109 atoms, 9 steps) on 16 vCPUs (Intel Xeon).", "Our DFT code, r²SCAN single point, 5 runs (109 atoms): from 97 s to 4.7 min (both of those: 4 k-points, spin-polarised) on 16 vCPUs (Intel Xeon), summing to 17 min.", "Together these used 37 vCPU-hours.", "Its runs, timed or not, include those on the perfect crystal, but not any shared ones behind its element's energy.", "Besides those, the learned potential PET-OMat, relaxations with an atom of another element moved into the empty site: 13 min on 16 vCPUs (Intel Xeon), for 64 vacancies at once."]}}